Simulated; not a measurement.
{"formula": "Rb2LiRhBr6", "space_group": "P-3m1", "property": "band gap", "method": {"name": "HSE06, without phonons or spin–orbit coupling, but for the values that name the coupling", "program": "dft", "known_error": "In our tests on 13 compounds of Ru, Rh or Os without moments, to which it gave under 2.3 eV, HSE06's gap was always wider than the measured one, by 0.35 eV on average."}, "notes": ["If this gap lies between the filled and the empty d levels of Rh, excitations within that shell can absorb light far below it.", "The remaining notes are on the crystal's structure and ground state.", "The crystal lies 6 meV per atom above another structure of this formula, one from our own calculations in space group Pnnm."], "structure": {"cell": {"a": 7.266, "c": 6.295}, "sites": [["Rb", "2d", "1/3", "2/3", 0.2701], ["Li", "1a", 0, 0, 0], ["Rh", "1b", 0, 0, 0.5], ["Br", "6i", 0.1623, 0.8377, 0.7295]], "relaxed_in": "r²SCAN+rVV10", "starting_structure": "a calculated one, made by putting other elements into a structure from the Materials Project or the Crystallography Open Database and relaxing it with the learned potential PET-OMat"}, "values": {"band_gap_eV": 2.83, "gap_type": "indirect", "valence_top_at": "M", "conduction_bottom_at": "L", "least_direct_gap_eV": 2.89, "least_direct_gap_at": "L", "band_gap_with_spin_orbit_eV": 2.79}, "ground_state": {"method": "r²SCAN+rVV10", "program": "dft", "energy_above_hull_meV_per_atom": 6, "band_gap_eV": 1.66, "magnetic_order": "none"}, "notes_on_the_results": {"notes": ["The gap with spin–orbit coupling is HSE06's, less the 0.04 eV that the coupling takes from the gap in r²SCAN on this structure."]}, "run_times": {"this_property": ["HSE06 single point with band energies (10 atoms, 48 k-points, bands at 1 k-point): 15 s on 16 vCPUs (AMD EPYC).", "r²SCAN single point, 2 runs (10 atoms): 6 s (48 k-points) and 14 s (150 k-points) on 4 vCPUs.", "r²SCAN single point with band energies, 3 runs (10 atoms, 48 k-points): from 9 s (bands at 11 k-points) to 26 s (bands at 41 k-points) on 4 vCPUs (Intel Xeon), summing to 46 s.", "r²SCAN+SOC single point with band energies (10 atoms, 48 k-points, with a search for the band edges over many further k-points): 9 s on 16 vCPUs (AMD EPYC).", "Together these used 11 vCPU-minutes.", "Of these, the runs added for a study of the band edges with spin–orbit coupling (methods run: r²SCAN, r²SCAN+SOC) used 6.8 vCPU-minutes.", "A calculation may also rest on runs that weren't added for it."]}}